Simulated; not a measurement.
{"property": "core-level binding energies and their shifts (XPS)", "surface": "bare Mo(110)", "species": "What this step leaves on the surface.", "step": "Ligand's decomposition on a metal, on bare Mo(110): first NMe₂ is adsorbed alone; and in this step it breaks at its N–C bond", "equation": "NMe₂* → NMe* + CH₃*", "notation": "A star marks what is bound to the surface.", "molecules": ["HNMe₂, dimethylamine"], "structure_from": "r²SCAN+rVV10 in our DFT code relaxed it, after a search with a learned potential. In that functional the step's energy is -1.65 eV, where a negative one is downhill. That doesn't show that the step occurs, and the product may have lower forms.", "series": ["Core levels after a step on several surfaces: first NMe₂ is adsorbed alone; and in this step it breaks at its N–C bond, changing the surface"], "slab": "The slab was cut from the bulk crystal, with 4 atomic layers. The lowest 2 are held at the bulk's places. Here its cell has 64 Mo, 2 C, N and 6 H in all, on 1.12 nm², which makes 0.89 of the added species per nm².", "definition": "A binding energy is the energy that takes one electron out of that atom's core shell, with the other electrons relaxed and the nuclei held, as in the main line of an X-ray photoelectron spectrum (XPS). It counts from the Fermi level. For a shift from a gas, the clean face's work function is added. A shift is this line less the other, so that a positive one is a higher binding energy. Its initial-state part is the change in the depth of the shell's Kohn–Sham level without a hole, and its final-state part is the rest, which is negative where the hole is better screened. Satellites, multiplets and vibrations are left out.", "method": "Plane-wave PAW DFT in VASP 6.6.1, in r²SCAN, RPBE and PBEsol, all on that one structure, with a cutoff of 450 eV, real-space projectors, Gaussian smearing of 0.15 eV, a Γ-centred 3×3 mesh, and the Coulomb kernel cut off across the vacuum. The PAW files are Mo_sv, C, N_GW and H. Each energy is the difference of two self-consistent total energies, with and without the hole (ΔSCF). The hole is spherical and has no spin, and the rest of the core is frozen. The runs have no spin. The electron goes to the Fermi level. Our own classical correction, for a charge and its mirror image with the calculated dipole, takes out the repulsion of the hole's periodic images. Charges are Bader's, from critic2, and count the hole's own. They're only a rough guide to a shift, since a hole makes its atom's basin swell, and the border between two atoms of one element moves easily. So a species' gain of Bader electrons overstates what the hole draws from the slab, most of all where its atom is bonded to the surface. A bond here is a distance within about 0.4 Å of the sum of two covalent radii.", "scale": "The calculation gives only differences, so each functional is made to match one measured line of each element, which no shift depends on: N 1s at 405.52 eV in NH3 gas (as given by Jana and Herbert, 2023); C 1s at 290.84 eV in CH4 gas (as given by Wang and Chong, 2025); Mo 3d5/2 at 227.9 eV from the Fermi level in molybdenum (as given by the X-Ray Data Booklet).", "known_errors": "Our lab check was on faces of metals, clean and with atoms or small molecules. r²SCAN missed 19 measured shifts of the substrate's own top atoms by 0.07 eV on average, or 20% of their mean size (RPBE by 0.06 eV and PBEsol by 0.06 eV), and by 0.1 at most, and had the right sign in 15 of the 15 of 0.2 eV or more. It missed 34 binding energies by 0.20 eV on average, or 0.05% (RPBE by 0.26 eV and PBEsol by 0.27 eV), and by 0.7 at most. In a change of those from one species or surface to another it missed by 0.29 eV, or 23% of the changes' mean size. That met our own marks. It had no case like this one, with such a species on this sort of substrate, so these values' errors may be larger. On the molecules by which we chose the PAW files, r²SCAN's shifts differed on average from those of all-electron PySCF, whose whole core relaxes, by 0.04 eV for N (1%; 8 molecules; 0.02 eV in the final-state part alone), 0.05 eV for C (1%; 10 molecules; 0.03 eV in the final-state part alone) and 0.17 eV for Mo (3%; 4 molecules; 0.04 eV in the final-state part alone). In tests on Al, Cu or Ru, a line moved by 0.02 eV on average and 0.07 at most with the holes twice as far apart, at the same coverage (6 holes, in PBEsol); by 0.01 eV on average and 0.02 at most with a finer k-mesh (6 holes, in PBEsol); by 0.04 eV on average and 0.14 at most with a cutoff of 600 eV and exact projectors (6 holes, in r²SCAN). At the top of a tall species the holes' distance moved one by 0.11 eV. No thicker slab of a metal was tested. No shift of a surface species from a free molecule was checked against measurements, and such a one also has the error of the face's vacuum level. The lines are for this coverage, and include the field of the species in the other cells. In three PBEsol tests outside metals, a quarter of the coverage moved a line by 0.14 to 0.37 eV, or 14 to 27% of the species' change to the vacuum level. A line also depends on its structure: bonds 0.02 Å shorter moved one molecule's Hf 4f by 0.22 eV.", "substrate": {"about": "Its own lines are of a hole in a supercell of 64 atoms of the bulk crystal, at the slab's calculated lattice. The scales' crystals have lattices of their own, so even a pure metal's line can differ a little from the one that sets its scale.", "binding_energy_eV": {"Mo 3d5/2": {"r²SCAN": 227.9, "RPBE": 227.9, "PBEsol": 227.9}}, "clean_face's_work_function_eV": {"r²SCAN": 4.63, "RPBE": 4.45, "PBEsol": 4.74}, "work_function_with_the_species_in_r²SCAN_eV": 4.08}, "lines": [{"line": "N 1s", "atom": "N1", "which_is": "N in CH3N, bonded to C, and to 3 Mo of the surface", "atoms_like_it_with_itself": 1, "bond_lengths_ang": {"C": [1.47], "surface Mo": [2.08, 2.09, 2.11]}, "height_over_the_clean_face's_outermost_heavy_atom_ang": 1.3, "binding_energy_eV": {"r²SCAN": 397.3, "RPBE": 397.39, "PBEsol": 397.59}, "shifts": [{"from": "free HNMe2's N bonded to H and 2 C", "eV": {"r²SCAN": -2.93, "RPBE": -3.0, "PBEsol": -2.64}, "initial-state_part_in_r²SCAN_eV": 1.51, "final-state_part_in_r²SCAN_eV": -4.44}], "in_r²SCAN": {"bader_charge_without_and_with_the_hole_e": [-1.33, -1.25], "species'_gain_of_bader_electrons_with_the_hole": 0.76, "correction_for_the_hole's_images_already_included_eV": 0.0}}, {"line": "C 1s", "atom": "C2", "which_is": "C in CH3, bonded to 3 H, and to 3 Mo of the surface", "atoms_like_it_with_itself": 1, "bond_lengths_ang": {"H": [1.11, 1.12, 1.12], "surface Mo": [2.3, 2.41, 2.41]}, "height_over_the_clean_face's_outermost_heavy_atom_ang": 1.7, "binding_energy_eV": {"r²SCAN": 284.24, "RPBE": 284.31, "PBEsol": 284.36}, "shifts": [{"from": "free HNMe2's C bonded to 3 H and N", "eV": {"r²SCAN": -2.53, "RPBE": -2.6, "PBEsol": -2.31}, "initial-state_part_in_r²SCAN_eV": 1.23, "final-state_part_in_r²SCAN_eV": -3.76}], "in_r²SCAN": {"bader_charge_without_and_with_the_hole_e": [-0.6, -1.3], "species'_gain_of_bader_electrons_with_the_hole": 0.61, "correction_for_the_hole's_images_already_included_eV": 0.0}}, {"line": "C 1s", "atom": "C3", "which_is": "C in CH3N, bonded to 3 H and N", "atoms_like_it_with_itself": 1, "bond_lengths_ang": {"H": [1.09, 1.09, 1.09], "N": [1.47]}, "height_over_the_clean_face's_outermost_heavy_atom_ang": 2.8, "binding_energy_eV": {"r²SCAN": 285.27, "RPBE": 285.27, "PBEsol": 285.21}, "shifts": [{"from": "free HNMe2's C bonded to 3 H and N", "eV": {"r²SCAN": -1.5, "RPBE": -1.64, "PBEsol": -1.46}, "initial-state_part_in_r²SCAN_eV": 1.19, "final-state_part_in_r²SCAN_eV": -2.69}], "in_r²SCAN": {"bader_charge_without_and_with_the_hole_e": [0.36, -0.77], "species'_gain_of_bader_electrons_with_the_hole": 0.54, "correction_for_the_hole's_images_already_included_eV": -0.04}}, {"line": "Mo 3d5/2", "atom": "Mo4", "which_is": "surface Mo bonded to 10 Mo, and to N of the species", "atoms_like_it_with_itself": 3, "bond_lengths_ang": {"Mo": "2.64 to 3.14", "species N": [2.09]}, "height_over_the_clean_face's_outermost_heavy_atom_ang": 0.1, "binding_energy_eV": {"r²SCAN": 227.87, "RPBE": 227.84, "PBEsol": 227.84}, "shifts": [{"from": "the substrate's own line", "eV": {"r²SCAN": -0.02, "RPBE": -0.06, "PBEsol": -0.06}, "initial-state_part_in_r²SCAN_eV": 0.09, "final-state_part_in_r²SCAN_eV": -0.11}], "in_r²SCAN": {"bader_charge_without_and_with_the_hole_e": [0.28, -0.17], "range_of_the_like_atoms'_initial-state_shifts_from_this_one_eV": [-0.13, 0.02], "correction_for_the_hole's_images_already_included_eV": 0.0}}, {"line": "Mo 3d5/2", "atom": "Mo5", "which_is": "surface Mo bonded to 10 Mo, and to C of the species", "atoms_like_it_with_itself": 3, "bond_lengths_ang": {"Mo": "2.61 to 3.16", "species C": [2.41]}, "height_over_the_clean_face's_outermost_heavy_atom_ang": 0.0, "binding_energy_eV": {"r²SCAN": 227.75, "RPBE": 227.73, "PBEsol": 227.74}, "shifts": [{"from": "the substrate's own line", "eV": {"r²SCAN": -0.14, "RPBE": -0.16, "PBEsol": -0.16}, "initial-state_part_in_r²SCAN_eV": -0.02, "final-state_part_in_r²SCAN_eV": -0.12}], "in_r²SCAN": {"bader_charge_without_and_with_the_hole_e": [0.13, -0.3], "range_of_the_like_atoms'_initial-state_shifts_from_this_one_eV": [-0.07, 0.02], "correction_for_the_hole's_images_already_included_eV": 0.0}}], "agreement_of_the_functionals": {"shifts_whose_sign_they_agree_on": 4, "shifts_whose_sign_they_disagree_on": 0, "other_shifts_within_0.1_eV_of_zero_in_one_or_more": 1, "their_mean_span": "0.18 eV, or 13% of the shifts' mean size"}, "clean_face's_top_atoms'_binding_energies_in_r²SCAN_eV": ["Mo bonded to 10 Mo, 0.0 Å deep: 227.71", "Mo bonded to 14 Mo, 2.1 Å deep: 228.03"], "structure": {"about": "In Å, with z along the outward normal. The atoms with lines are numbered, and the rest of the species and the slab's nearest atoms follow.", "cell_ang": [[10.891, 0.0, 0.0], [-3.63, 10.268, 0.0], [0.0, 0.0, 20.0]], "atoms": ["N1 0.00 0.00 0.00", "C2 0.73 -4.36 0.43", "C3 -0.04 0.02 1.46", "Mo4 0.43 1.63 -1.24", "Mo5 0.47 -6.06 -1.26", "H 0.67 -5.40 0.85", "H 1.68 -3.95 0.85", "H -0.08 -3.80 0.96", "H -0.14 -0.99 1.86", "H -0.88 0.61 1.83", "H 0.88 0.46 1.86", "Mo -1.38 -0.94 -1.24", "Mo 1.39 -0.96 -1.26", "Mo 2.23 -3.52 -1.26", "Mo -0.52 -3.48 -1.28", "Mo 1.27 -8.55 -1.29", "Mo -0.40 4.13 -1.30", "Mo 1.34 -4.78 -3.43", "Mo -0.47 0.34 -3.43", "Mo -0.47 -7.37 -3.45", "Mo 1.35 2.93 -3.46", "Mo 3.16 1.62 -1.31", "Mo -2.31 -6.06 -1.31", "Mo 2.25 -7.35 -3.42", "Mo 2.24 0.35 -3.42", "Mo -1.38 -4.79 -3.42", "Mo 2.24 4.19 -1.30", "Mo -1.37 -8.63 -1.30"]}, "run_times": ["the ground state of a slab in VASP, in PBEsol and then RPBE and then r²SCAN (73 atoms): 2,100 s on 16 vCPUs (AMD EPYC).", "a core hole of a slab in VASP, in PBEsol and then RPBE and then r²SCAN, 5 runs (73 atoms): 2,548 to 3,265 s each on 16 vCPUs (AMD EPYC, Intel Xeon)."]}